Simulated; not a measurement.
{"formula": "SrCuTeF", "space_group": "P4/nmm", "property": "dielectric response", "method": {"name": "r²SCAN perturbation theory, at 0 K", "program": "dft", "known_error": "In our tests against measurements, in r²SCAN, electronic permittivities over 5, in transition metals' compounds, were typically 16% too high (12 crystals), and static ones under 20 in those compounds were 13% off (10, mostly measured at room temperature)."}, "notes": ["Our six compounds of Cu had electronic permittivities 15 to 38% too high.", "The indices and the reflectance, at normal incidence, hold well below the gap and above the vibrations, and the polarisability is by Clausius and Mossotti's relation. A single permittivity is a mean over directions, and the single index and the reflectance follow from the mean electronic permittivity. The principal indices are listed lowest first, and the birefringence is their spread.", "Tensors have x along a and y in the plane of a and b, and a Born tensor is that of the atom at its site's listed position, with a row for each direction of the field.", "The listed frequencies are harmonic, at Γ and transverse, with each degenerate set given once, and a negative one is imaginary. Stability away from Γ wasn't calculated.", "The values leave out spin–orbit coupling.", "The remaining notes are on the crystal's structure and ground state.", "r²SCAN puts Cu's and Ag's filled d levels too high, so such a compound's gap is typically 0.6 to 1.1 eV too narrow, and can close.", "With spin–orbit coupling a gap in r²SCAN is usually too narrow, so it needn't be nearer the real one than the gap without."], "caution": "Some of these results are doubtful; see the notes after them.", "structure": {"origin_choice": 2, "cell": {"a": 4.24, "c": 9.206}, "sites": [["Sr", "2c", 0.25, 0.25, 0.3542], ["Cu", "2a", 0.75, 0.25, 0], ["Te", "2c", 0.25, 0.25, 0.8261], ["F", "2b", 0.75, 0.25, 0.5]], "relaxed_in": "r²SCAN", "starting_structure": "a calculated one from the Materials Project"}, "values": {"static_permittivity": 12.4, "electronic_permittivity": 6.04, "ionic_permittivity": 6.39, "refractive_index": 2.46, "principal_refractive_indices": [2.153, 2.596, 2.596], "birefringence": 0.443, "reflectance_below_the_gap": 0.178, "electronic_polarisability_Å3_per_formula_unit": 12.4, "static_permittivity_tensor": [[12.1, 0, 0], [0, 12.1, 0], [0, 0, 13.1]], "electronic_permittivity_tensor": [[6.74, 0, 0], [0, 6.74, 0], [0, 0, 4.63]], "born_charges_e": [{"site": "Sr", "mean": 2.9, "tensor": [[2.66, 0, 0], [0, 2.66, 0], [0, 0, 3.37]]}, {"site": "Cu", "mean": 0.8, "tensor": [[1.0, 0, 0], [0, 1.0, 0], [0, 0, 0.4]]}, {"site": "Te", "mean": -1.91, "tensor": [[-2.22, 0, 0], [0, -2.22, 0], [0, 0, -1.29]]}, {"site": "F", "mean": -1.78, "tensor": [[-1.44, 0, 0], [0, -1.44, 0], [0, 0, -2.48]]}], "infrared_active_frequencies_cm-1": [74, 82, 120, 135, 218, 266], "permittivity_that_each_adds": [0.18, 1.13, 1.96, 0.66, 1.43, 1.04], "other_optical_frequencies_cm-1": [-16, 103, 112, 130, 140, 161, 221, 271], "highest_polar_longitudinal_frequency_cm-1": 353}, "ground_state": {"method": "r²SCAN", "program": "dft", "energy_above_hull_meV_per_atom": 11, "magnetic_order": "none"}, "notes_on_the_results": {"notes": ["Of the 6.39 that the ions add to the mean permittivity, 1.96 comes from the vibration at 120 cm⁻¹ (kinetic energy 52% Te and 37% Cu), 1.43 from that at 218 cm⁻¹ (83% F and 17% Sr) and 1.13 from that at 82 cm⁻¹ (61% Sr, 19% Te and 16% Cu).", "The lowest optical vibration's kinetic energy is 60% Cu and 37% Te, and the highest one's 98% F.", "The lowest frequency is too near zero to tell whether the crystal would distort, since for such a vibration a real one under 20 cm⁻¹ can't be told from an imaginary one.", "The structure's symmetry forbids piezoelectricity."]}, "run_times": {"this_property": ["r²SCAN DFPT Γ-point phonons, permittivity and Born charges with their ground state (8 atoms, 100 k-points, 400-point k-mesh for the field's response in a reduced basis): 88 s on 16 vCPUs (AMD EPYC)."]}}